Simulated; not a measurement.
{"material": "NiSi₂ on GaN(10-10)", "family": "contacts to nitride semiconductors", "design": {"semiconductor": "GaN", "face": "(10-10)", "contact": "NiSi2"}, "name": "NiSi₂ on GaN(10-10)", "semiconductor": "GaN", "semiconductor_face": "(10-10)", "contact": "NiSi2", "contact_structure": "fluorite type", "contact_space_group": "Fm-3m", "spin": "none, so any magnetic order is left out", "terminating_element": null, "segregated_element": null, "method": "Periodic cells of alternating semiconductor and contact, each with two interfaces and its own orientation of the contact, which takes the strain. The learned potential PET-MAD chose each cell's endings and arrangement. Our DFT code then relaxed all but the semiconductor's middle in r²SCAN (PAW, 480 eV). A barrier joins r²SCAN's Fermi level to the bulk's HSE06 band edges through the electrostatic potential in that middle, with spin–orbit coupling in the valence edge. It and the interface energy are means of the cell's two interfaces. The interface energy is against the bulk semiconductor and the strained contact, whose strain energy is the learned potential's, at the chemical potentials given, which are in the middle of any range that is left free, and against the pure element for any added atoms. That with no reservoir has each cell at the potentials that favour it least, of those that the two crystals allow. A relaxation has settled once its forces are under 0.12 eV/Å and the next step promises under 0.03 eV, or once they are under 0.35 eV/Å and two steps have gained under 0.03 eV.", "check_against_measurements": {"summary": "This method failed its comparison with measurements on such contacts. Against published electron barriers of 13 contacts on GaN and AlN, it was 1.16 eV off (root mean square), though studies of n-type and p-type layers differ by more than that among themselves. Within one study, the difference between two contacts was 1.00 eV off, which is worse than the 0.42 eV of predicting none. AlGaN₂, BN, most compounds and interface energies are unchecked. That comparison came before the search was made to favour stoichiometric faces, and a rerun of most of its cases was still worse than predicting none. The calculated gaps of GaN and AlN are 3.15 and 5.61 eV, against a measured 3.43 (Liu et al., MRS Proceedings) and 6.02 (Physical Review B 82, 075208, 2010). So these values are this method's, and aren't known to be a real contact's.", "properties": {}}, "notes": ["with one cell, the barrier is that of the arrangement found, and another search could give a different one", "every interface is clean and at 0 K; the search lets the outer 3 to 4 Å of each crystal mix, which for a reactive metal can take up most or all of the contact, as that may be only 11 Å thick", "the search is short and can miss the lowest arrangement, and the barriers have no image lowering or band bending", "the k-mesh is shifted to leave out the zone's centre, so states at a band's very edge aren't sampled; a negative barrier means that the Fermi level lies in the band, and its size is rough", "VASP supplied the band edges' small steps from the k-mesh to the true extrema, and the spin–orbit shift", "in choosing the cells, any more or less N than a stoichiometric face has was priced at whichever end of the semiconductor's range of chemical potentials favours it least"], "electron_barrier_eV": 0.74, "hole_barrier_eV": 2.41, "hse06_band_gap_eV": 3.15, "interface_energy_J_per_m2": 1.44, "interface_energy_with_no_reservoir_J_per_m2": 1.65, "values_are": "means over the cells", "cells_without_a_result": 0, "barrier_standard_error_eV": 0.38, "barrier_standard_error_is": "from the difference between a cell's two interfaces", "chemical_potentials_against_the_elements_eV": {"Ga": -0.65, "N": -0.65, "Ni": -0.53, "Si": -0.26}, "cells": [{"contact_face": "(311)", "contact_strains_percent": [-3.3, -5.0], "area_angstrom2": 66.2, "formula": "Ga63N64Ni26Si48", "electron_barrier_eV": 0.74, "hole_barrier_eV": 2.41, "interface_energy_J_per_m2": 1.44, "rough_electron_barriers_at_the_semiconductors_upper_and_lower_faces_from_the_field_in_its_middle_eV": [1.12, 0.36], "k_mesh": [4, 4, 1], "largest_force_eV_per_angstrom": 0.095, "relaxation_settled": true, "thickest_mixed_layer_angstrom": 0.3, "contact_atoms": 74, "contact_atoms_over_3.6_angstrom_from_the_semiconductors": 51, "structure_from_the_learned_potential": {"lattice_angstrom": [[-6.377, 0.0, 0.0], [-3.188, -10.388, 0.0], [0.056, 2.554, 36.484]], "species": ["Si", "Si", "Si", "Ni", "Ni", "Ni", "Si", "Si", "Si", "Si", "Si", "Si", "Ni", "Ni", "Ni", "Si", "Si", "Si", "Ga", "N", "Ga", "Ga", "N", "Si", "N", "N", "N", "N", "Ga", "N", "N", "Ga", "Ga", "Ga", "Ga", "Ga", "N", "Ga", "N", "N", "Ga", "N", "N", "N", "N", "N", "Ga", "Ga", "Ga", "Ga", "Ga", "N", "Ga", "N", "Ga", "N", "Ga", "N", "Ga", "N", "Ga", "N", "Ga", "N", "Ga", "N", "Ga", "N", "Ga", "N", "Ga", "N", "Ga", "N", "Ga", "N", "Ga", "N", "Ga", "N", "Ga", "N", "Ga", "N", "Ga", "N", "Ga", "N", "Ga", "N", "Ga", "N", "Ga", "N", "Ga", "N", "Ga", "N", "Ga", "N", "Ga", "N", "Ga", "N", "Ga", "N", "Ga", "N", "Ga", "N", "Ga", "N", "Ga", "N", "Ga", "Ga", "N", "Ga", "Ga", "N", "N", "N", "N", "N", "Ga", "Ga", "N", "Ga", "Ga", "N", "Ga", "Ga", "N", "N", "Ga", "N", "N", "Ga", "N", "Ga", "N", "Ga", "Ga", "N", "N", "Ga", "Si", "Ni", "Si", "Ni", "Si", "Ni", "Ni", "Si", "Si", "Ni", "Si", "Si", "Si", "Ni", "Ni", "Ni", "Si", "Si", "Si", "Si", "Si", "Si", "Ni", "Ni", "Ni", "Si", "Si", "Si", "Si", "Si", "Si", "Ni", "Ni", "Ni", "Si", "Si", "Si", "Si", "Si", "Si", "Ni", "Ni", "Ni", "Si", "Si", "Si", "Si", "Si", "Si", "Ni", "Ni", "Ni", "Si", "Si", "Si"], "cartesian_positions_angstrom": [[-2.726, -1.294, -14.452], [-1.734, -4.796, -14.354], [-6.892, -8.264, -14.237], [-9.033, -8.934, -14.206], [-3.898, -5.416, -14.14], [-4.887, -2.014, -13.887], [-6.0, -6.02, -13.609], [-4.787, -9.374, -13.611], [-7.027, -2.617, -13.521], [-3.498, -7.274, -12.853], [-5.856, -0.216, -12.629], [-4.891, -4.102, -12.543], [-1.755, -0.841, -12.501], [-7.245, -4.641, -12.249], [-5.676, -7.776, -12.228], [-3.978, -2.014, -11.778], [-7.793, -6.921, -11.741], [-1.835, -2.822, -11.418], [-4.797, -5.204, -10.282], [-4.897, -7.152, -10.278], [-1.653, -0.028, -10.244], [-8.056, -10.317, -10.221], [-4.669, -1.935, -10.099], [-7.912, -5.104, -9.993], [-8.011, -6.906, -9.949], [-1.526, -2.055, -9.867], [-6.44, -9.729, -9.27], [-3.262, -9.72, -9.262], [-3.314, -7.761, -9.275], [-3.086, -4.607, -9.232], [-6.409, -4.602, -9.173], [-6.375, -7.776, -9.194], [-6.258, -2.626, -9.135], [-3.169, -2.64, -9.036], [-0.016, 0.013, -7.387], [-3.214, 0.013, -7.383], [-3.226, -7.177, -7.402], [-3.178, -5.24, -7.328], [-6.385, -7.17, -7.354], [-6.326, -1.953, -7.339], [-6.366, -5.229, -7.301], [-3.184, -1.948, -7.284], [-4.8, -9.761, -6.468], [-7.992, -9.75, -6.463], [-4.766, -4.556, -6.451], [-1.59, -4.558, -6.441], [-7.996, -7.802, -6.453], [-4.794, -7.81, -6.429], [-1.562, -2.595, -6.416], [-4.77, -2.596, -6.379], [-1.595, -5.198, -4.583], [-7.977, -7.153, -4.62], [-4.779, -5.2, -4.583], [-4.783, -7.152, -4.609], [-7.973, -10.378, -4.596], [-4.782, -1.947, -4.58], [-4.784, -10.386, -4.598], [-1.588, -1.954, -4.6], [-3.188, -7.789, -3.682], [-3.188, -9.746, -3.682], [-6.377, -7.789, -3.682], [-6.377, -9.746, -3.682], [-6.377, -2.595, -3.682], [-6.377, -4.552, -3.682], [-3.188, -2.595, -3.682], [-3.188, -4.552, -3.682], [-6.377, -5.192, -1.841], [-6.377, -7.148, -1.841], [-3.188, -5.192, -1.841], [-3.188, -7.148, -1.841], [-6.377, -10.386, -1.841], [-3.188, -1.955, -1.841], [-3.188, -10.386, -1.841], [-6.377, -1.955, -1.841], [-7.971, -7.789, -0.92], [-7.971, -9.746, -0.92], [-4.783, -7.789, -0.92], [-4.783, -9.746, -0.92], [-4.783, -2.595, -0.92], [-4.783, -4.552, -0.92], [-1.594, -2.595, -0.92], [-1.594, -4.552, -0.92], [-4.783, -5.192, 0.92], [-4.783, -7.148, 0.92], [-1.594, -5.192, 0.92], [-7.971, -7.148, 0.92], [-4.783, -10.386, 0.92], [-1.594, -1.955, 0.92], [-7.971, -10.386, 0.92], [-4.783, -1.955, 0.92], [-6.377, -7.789, 1.841], [-6.377, -9.746, 1.841], [-3.188, -7.789, 1.841], [-3.188, -9.746, 1.841], [-3.188, -2.595, 1.841], [-3.188, -4.552, 1.841], [-6.377, -2.595, 1.841], [-6.377, -4.552, 1.841], [-3.188, -5.192, 3.682], [-3.188, -7.148, 3.682], [-6.377, -5.192, 3.682], [-6.377, -7.148, 3.682], [-3.188, -10.386, 3.682], [-6.377, -1.955, 3.682], [-6.377, -10.386, 3.682], [-3.188, -1.955, 3.682], [-4.782, -7.786, 4.583], [-4.785, -9.742, 4.582], [-7.967, -7.782, 4.595], [-7.97, -9.738, 4.583], [-1.596, -2.6, 4.6], [-1.592, -4.557, 4.622], [-4.782, -2.597, 4.595], [-4.786, -4.552, 4.615], [-1.6, -0.005, 6.399], [-4.781, 0.002, 6.4], [-4.773, -7.136, 6.42], [-4.79, -5.183, 6.458], [-7.962, -5.187, 6.471], [-4.793, -1.956, 6.441], [-7.95, -7.143, 6.449], [-1.607, -1.962, 6.452], [-3.191, -9.734, 7.286], [-6.377, -9.735, 7.311], [-3.187, -7.78, 7.313], [-6.341, -7.774, 7.345], [-3.191, -4.544, 7.381], [-6.381, -2.623, 7.353], [-3.21, -2.596, 7.372], [-6.375, -4.573, 7.44], [-6.401, -0.048, 9.074], [-3.184, -0.027, 9.118], [-3.184, -7.102, 9.152], [-6.392, -1.981, 9.179], [-3.242, -5.142, 9.222], [-6.274, -7.117, 9.223], [-3.252, -1.961, 9.232], [-6.324, -5.149, 9.342], [-7.993, -9.693, 9.916], [-7.934, -7.733, 9.942], [-4.776, -9.797, 9.978], [-1.622, -2.479, 10.132], [-4.692, -7.861, 10.152], [-1.629, -4.489, 10.207], [-4.745, -4.523, 10.267], [-4.838, -2.544, 10.295], [-8.107, -9.968, 11.632], [-1.54, -0.192, 11.751], [-2.063, -4.835, 11.903], [-4.36, -4.992, 12.177], [-8.063, -7.321, 12.306], [-5.613, -1.557, 12.425], [-3.708, -8.45, 12.478], [-1.459, -2.214, 12.684], [-6.088, -9.136, 12.772], [-6.672, -5.616, 13.074], [-5.727, -3.551, 13.422], [-4.792, -6.826, 13.507], [-0.331, -0.016, 13.691], [-2.494, -0.644, 14.112], [-1.565, -3.942, 14.101], [-6.862, -7.635, 14.257], [-3.685, -4.72, 14.351], [-4.663, -1.305, 14.408], [-2.691, -8.174, 14.488], [-7.882, -5.91, 15.262], [-2.612, -2.503, 15.373], [-6.801, -9.512, 15.37], [-3.675, -6.58, 15.738], [-4.746, -3.17, 15.743], [-8.936, -10.102, 15.786], [-6.882, -3.762, 16.121], [-1.521, -0.334, 16.13], [-5.802, -7.249, 16.18], [-3.64, -8.501, 16.998], [-4.749, -5.044, 16.998], [-5.789, -1.6, 17.02], [-5.763, -9.159, 17.46], [-6.894, -5.657, 17.419], [-1.563, -2.208, 17.461], [-2.646, -6.312, 17.795], [-3.711, -2.85, 17.802], [-7.921, -9.78, 17.81], [-2.618, -0.65, 18.737], [-6.858, -7.56, 18.681], [-1.568, -4.109, 18.718], [-4.773, -1.269, 19.093], [-2.612, -8.233, 19.078], [-3.72, -4.742, 19.067], [-4.759, -8.841, 19.526], [-5.862, -5.36, 19.491], [-6.914, -1.918, 19.533], [-4.794, -3.177, 20.34], [-9.002, -10.102, 20.439], [-3.677, -6.645, 20.332], [-6.93, -3.818, 20.803], [-1.583, -0.345, 20.796], [-5.832, -7.237, 20.733], [-3.743, -0.958, 21.184], [-7.944, -7.966, 21.183], [-2.7, -4.431, 21.167]]}, "structure_relaxed_in_r2scan": {"lattice_angstrom": [[-6.377, 0.0, 0.0], [-3.188, -10.388, 0.0], [-0.047, 2.496, 36.503]], "species": ["Si", "Si", "Si", "Ni", "Ni", "Ni", "Si", "Si", "Si", "Si", "Si", "Si", "Ni", "Ni", "Ni", "Si", "Si", "Si", "Ga", "N", "Ga", "Ga", "N", "Si", "N", "N", "N", "N", "Ga", "N", "N", "Ga", "Ga", "Ga", "Ga", "Ga", "N", "Ga", "N", "N", "Ga", "N", "N", "N", "N", "N", "Ga", "Ga", "Ga", "Ga", "Ga", "N", "Ga", "N", "Ga", "N", "Ga", "N", "Ga", "N", "Ga", "N", "Ga", "N", "Ga", "N", "Ga", "N", "Ga", "N", "Ga", "N", "Ga", "N", "Ga", "N", "Ga", "N", "Ga", "N", "Ga", "N", "Ga", "N", "Ga", "N", "Ga", "N", "Ga", "N", "Ga", "N", "Ga", "N", "Ga", "N", "Ga", "N", "Ga", "N", "Ga", "N", "Ga", "N", "Ga", "N", "Ga", "N", "Ga", "N", "Ga", "N", "Ga", "N", "Ga", "Ga", "N", "Ga", "Ga", "N", "N", "N", "N", "N", "Ga", "Ga", "N", "Ga", "Ga", "N", "Ga", "Ga", "N", "N", "Ga", "N", "N", "Ga", "N", "Ga", "N", "Ga", "Ga", "N", "N", "Ga", "Si", "Ni", "Si", "Ni", "Si", "Ni", "Ni", "Si", "Si", "Ni", "Si", "Si", "Si", "Ni", "Ni", "Ni", "Si", "Si", "Si", "Si", "Si", "Si", "Ni", "Ni", "Ni", "Si", "Si", "Si", "Si", "Si", "Si", "Ni", "Ni", "Ni", "Si", "Si", "Si", "Si", "Si", "Si", "Ni", "Ni", "Ni", "Si", "Si", "Si", "Si", "Si", "Si", "Ni", "Ni", "Ni", "Si", "Si", "Si"], "cartesian_positions_angstrom": [[-2.731, -1.27, -14.449], [-1.753, -4.783, -14.375], [-6.877, -8.253, -14.254], [-9.026, -8.932, -14.198], [-3.914, -5.426, -14.13], [-4.892, -2.035, -13.888], [-6.022, -6.014, -13.61], [-4.786, -9.358, -13.592], [-7.026, -2.64, -13.508], [-3.463, -7.284, -12.851], [-5.834, -0.21, -12.628], [-4.879, -4.087, -12.557], [-1.731, -0.853, -12.516], [-7.301, -4.667, -12.237], [-5.622, -7.723, -12.179], [-3.978, -1.954, -11.788], [-7.768, -6.965, -11.727], [-1.856, -2.799, -11.437], [-4.816, -5.175, -10.3], [-4.888, -7.118, -10.229], [-1.633, -0.027, -10.27], [-8.056, -10.28, -10.249], [-4.681, -1.914, -10.095], [-7.913, -5.103, -10.009], [-7.998, -6.899, -9.916], [-1.538, -2.042, -9.866], [-6.428, -9.716, -9.274], [-3.262, -9.697, -9.251], [-3.309, -7.744, -9.266], [-3.087, -4.595, -9.233], [-6.421, -4.584, -9.162], [-6.367, -7.77, -9.185], [-6.265, -2.615, -9.151], [-3.182, -2.625, -9.049], [-0.016, 0.021, -7.402], [-3.212, 0.021, -7.404], [-3.225, -7.166, -7.384], [-3.179, -5.229, -7.346], [-6.381, -7.164, -7.334], [-6.331, -1.946, -7.341], [-6.369, -5.222, -7.312], [-3.188, -1.941, -7.284], [-4.8, -9.759, -6.463], [-7.989, -9.747, -6.463], [-4.767, -4.55, -6.449], [-1.592, -4.553, -6.436], [-7.995, -7.798, -6.453], [-4.792, -7.808, -6.427], [-1.565, -2.591, -6.427], [-4.775, -2.589, -6.387], [-1.596, -5.197, -4.589], [-7.977, -7.152, -4.614], [-4.779, -5.198, -4.591], [-4.783, -7.151, -4.602], [-7.973, -10.377, -4.605], [-4.782, -1.947, -4.578], [-4.785, -10.387, -4.605], [-1.588, -1.955, -4.6], [-3.188, -7.789, -3.682], [-3.188, -9.746, -3.682], [-6.377, -7.789, -3.682], [-6.377, -9.746, -3.682], [-6.377, -2.595, -3.682], [-6.377, -4.552, -3.682], [-3.188, -2.595, -3.682], [-3.188, -4.552, -3.682], [-6.377, -5.192, -1.841], [-6.377, -7.148, -1.841], [-3.188, -5.192, -1.841], [-3.188, -7.148, -1.841], [-6.377, -10.386, -1.841], [-3.188, -1.955, -1.841], [-3.188, -10.386, -1.841], [-6.377, -1.955, -1.841], [-7.971, -7.789, -0.92], [-7.971, -9.746, -0.92], [-4.783, -7.789, -0.92], [-4.783, -9.746, -0.92], [-4.783, -2.595, -0.92], [-4.783, -4.552, -0.92], [-1.594, -2.595, -0.92], [-1.594, -4.552, -0.92], [-4.783, -5.192, 0.92], [-4.783, -7.148, 0.92], [-1.594, -5.192, 0.92], [-7.971, -7.148, 0.92], [-4.783, -10.386, 0.92], [-1.594, -1.955, 0.92], [-7.971, -10.386, 0.92], [-4.783, -1.955, 0.92], [-6.377, -7.789, 1.841], [-6.377, -9.746, 1.841], [-3.188, -7.789, 1.841], [-3.188, -9.746, 1.841], [-3.188, -2.595, 1.841], [-3.188, -4.552, 1.841], [-6.377, -2.595, 1.841], [-6.377, -4.552, 1.841], [-3.188, -5.192, 3.682], [-3.188, -7.148, 3.682], [-6.377, -5.192, 3.682], [-6.377, -7.148, 3.682], [-3.188, -10.386, 3.682], [-6.377, -1.955, 3.682], [-6.377, -10.386, 3.682], [-3.188, -1.955, 3.682], [-4.782, -7.786, 4.591], [-4.783, -9.74, 4.575], [-7.966, -7.781, 4.604], [-7.969, -9.736, 4.576], [-1.597, -2.6, 4.604], [-1.591, -4.557, 4.616], [-4.782, -2.597, 4.599], [-4.785, -4.551, 4.609], [-1.591, -0.0, 6.4], [-4.774, 0.007, 6.402], [-4.764, -7.132, 6.419], [-4.783, -5.18, 6.461], [-7.954, -5.184, 6.474], [-4.784, -1.95, 6.432], [-7.94, -7.138, 6.449], [-1.602, -1.956, 6.442], [-3.182, -9.724, 7.277], [-6.368, -9.725, 7.301], [-3.178, -7.77, 7.329], [-6.33, -7.765, 7.361], [-3.182, -4.538, 7.371], [-6.374, -2.614, 7.354], [-3.204, -2.591, 7.374], [-6.367, -4.563, 7.432], [-6.386, -0.035, 9.073], [-3.161, -0.018, 9.111], [-3.166, -7.088, 9.156], [-6.378, -1.962, 9.16], [-3.231, -5.127, 9.225], [-6.254, -7.102, 9.226], [-3.239, -1.946, 9.219], [-6.306, -5.136, 9.346], [-7.972, -9.678, 9.905], [-7.915, -7.718, 9.96], [-4.757, -9.781, 9.97], [-1.606, -2.462, 10.124], [-4.67, -7.842, 10.19], [-1.615, -4.467, 10.194], [-4.73, -4.493, 10.245], [-4.832, -2.51, 10.314], [-8.053, -10.028, 11.609], [-1.521, -0.174, 11.743], [-2.03, -4.84, 11.896], [-4.33, -4.959, 12.179], [-8.062, -7.308, 12.315], [-5.572, -1.547, 12.436], [-3.712, -8.441, 12.481], [-1.434, -2.191, 12.665], [-6.088, -9.14, 12.766], [-6.642, -5.599, 13.1], [-5.713, -3.536, 13.417], [-4.764, -6.79, 13.507], [-0.3, 0.004, 13.678], [-2.454, -0.635, 14.095], [-1.578, -3.912, 14.05], [-6.858, -7.619, 14.257], [-3.665, -4.714, 14.382], [-4.64, -1.298, 14.432], [-2.68, -8.198, 14.508], [-7.885, -5.875, 15.25], [-2.608, -2.489, 15.37], [-6.785, -9.503, 15.362], [-3.679, -6.59, 15.739], [-4.75, -3.168, 15.748], [-8.929, -10.11, 15.785], [-6.897, -3.755, 16.098], [-1.523, -0.343, 16.154], [-5.818, -7.26, 16.206], [-3.651, -8.514, 16.998], [-4.786, -5.05, 16.999], [-5.821, -1.607, 17.025], [-5.779, -9.166, 17.486], [-6.943, -5.643, 17.403], [-1.594, -2.23, 17.479], [-2.68, -6.338, 17.821], [-3.747, -2.877, 17.824], [-7.938, -9.811, 17.826], [-2.672, -0.673, 18.756], [-6.908, -7.56, 18.675], [-1.646, -4.135, 18.741], [-4.832, -1.297, 19.112], [-2.642, -8.273, 19.088], [-3.804, -4.784, 19.078], [-4.796, -8.878, 19.569], [-5.95, -5.385, 19.501], [-6.976, -1.951, 19.558], [-4.89, -3.215, 20.357], [-9.087, -10.138, 20.458], [-3.747, -6.694, 20.342], [-7.034, -3.853, 20.821], [-1.665, -0.387, 20.826], [-5.913, -7.269, 20.741], [-3.825, -1.017, 21.223], [-8.024, -8.019, 21.224], [-2.803, -4.486, 21.182]]}}], "notes_on_the_results": {"notes": ["the search could add or remove atoms at the chemical potentials given, as if from a reservoir, and the interface energy includes what that gained; had the two crystals been their only source, with pure elements left over, the same cells would give 1.65 J/m², or less if those elements reacted in turn"]}, "run_times": ["structure search with the learned potential PET-MAD (201 atoms): 1,179 s on 16 vCPUs (AMD EPYC).", "r²SCAN relaxation in our DFT code (201 atoms): 629 s on 16 vCPUs (Intel Xeon).", "r²SCAN single point in our DFT code (201 atoms): 1,815 s on 16 vCPUs (AMD EPYC)."]}